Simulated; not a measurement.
{"formula": "Sc5Ni2Pt", "space_group": "I4/mcm", "property": "optical response and colour of a metal", "method": {"name": "r²SCAN", "program": "dft", "known_error": "In our tests on 21 metals, its reflectance near 633 nm missed the measured one by 4 percentage points in the median, but by 19 to 28 in copper, TiN and AuAl₂, and in an earlier test by 38 in VN."}, "notes": ["The spectrum is that of independent particles, without local fields or spin–orbit coupling. The free electrons' damping isn't calculated, but taken as 0.1 eV. The transitions between bands are smeared by 0.1 eV, and their lifetimes, which would smooth peaks and dips, are left out.", "A reflectance is a flat surface's at normal incidence, and the colour is that of its mirror reflection in daylight. They and ε are means over polarisations. The film is free-standing and has that mean ε, and the sunlight is AM1.5G. The sphere is far smaller than the wavelength, and a value for a range is a mean over photon energy. The dip is the lowest clear local minimum from 390 to 750 nm, and its place is only rough.", "The lowest plasmon is taken as the first energy at which ε₁ rises through zero with an ε₂ under 2, or under 5 if that zero is sharp. The strongest peak of energy loss can lie far higher. Over 8 eV ε₁ often grazes zero, so the plasmon can be many eV wide, and another zero could have counted. Its energy hasn't been tested against measurement."], "values": {"unscreened_plasma_energy_of_free_electrons_eV": 2.06, "least_unscreened_plasma_energy_over_polarisations_eV": 1.74, "polarisation_of_plasmon_and_onset": "across c", "lowest_plasmon_eV": 12.35, "interband_onset_eV": null, "reflectance_percent": {"450 nm": 46, "550 nm": 49, "633 nm": 52, "650 nm": 53}, "permittivity_at_633_nm": {"ε1": -1.9, "ε2": 16}, "dip_in_reflectance": {"wavelength_nm": 470, "reflectance_percent": 46}, "interband_ε2": {"0.5 eV": 73, "0.75 eV": 56, "1 eV": 35, "1.25 eV": 29, "1.5 eV": 21, "2 eV": 15, "3 eV": 13, "5 eV": 8.0}, "plasmonic_quality_−ε1/ε2_at_633_nm": 0.12, "colour_CIELAB": {"L*": 75, "a*": 1, "b*": 3, "C*": 3}, "sunlight_absorbed_by_an_opaque_piece_percent": 44, "daylight_through_a_10_nm_film_percent": 30, "width_of_hyperbolic_range_eV": 0.0, "absorption_of_a_small_sphere_in_water_um2_per_um3": {"400 to 700 nm": 17, "700 to 1350 nm": 6.1}, "mean_interband_ε2_from_800_to_2500_nm": 40}, "structure": {"cell": {"a": 6.59, "c": 13.787}, "sites": [["Sc", "4c", 0, 0, 0], ["Sc", "16l", 0.1738, 0.6738, 0.1456], ["Ni", "8h", 0.3754, 0.8754, 0], ["Pt", "4a", 0, 0, 0.25]], "relaxed_in": "r²SCAN", "starting_structure": "a calculated one from the Alexandria database"}, "ground_state": {"method": "r²SCAN", "program": "dft", "energy_above_hull_meV_per_atom": 20, "magnetic_order": "none"}, "notes_on_the_results": {"notes": ["The free electrons' plasma energy is 2.06 eV (2.2 across c and 1.7 along c). The plasmon is given for light polarised across c, where the crystal conducts best. That polarisation's ε₁ first rises through zero at 2.51 eV, but with an ε₂ of 13 that is too damped to count as a plasmon. The lowest zero that is sharp, or has little loss, is the plasmon at 12.35 eV.", "For light polarised across c, the ε₂ of the transitions between bands is already over 1 at 0.3 eV, the lowest energy that is looked at, so no onset is given. A clear window, in which it stays under 1 just above the plasmon, is looked for only where the plasmon lies under 5 eV.", "At 633 nm, depending on the polarisation, it reflects 54% across c and 47% along c, a contrast of 7 points.", "The absorption of a small sphere of it in water has no strong, clear peak between 0.5 and 5 eV, but rises to 65 μm² per μm³ by 5 eV. The sphere's plasmon needs ε₁ near −3.5 and a small ε₂.", "From 2.04 eV to 2.50 eV, ε₁ is negative for one polarisation and positive for another, and that is the widest of several such stretches. But to count as hyperbolic it has to be larger in size than ε₂ in both, and no such range is 0.05 eV wide. Within that stretch it comes nearest at 2.32 eV, where ε is −2.7 + 14i across c and 3.8 + 13i along c."]}, "run_times": {"this_property": ["r²SCAN single point with independent-particle optics (16 atoms, 200 k-points, 100-point k-mesh for the optics, 278 bands, k·p interpolation between the k-points): 4.7 min on 4 vCPUs (Intel Xeon)."]}}